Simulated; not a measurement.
{"formula": "InGa7O12", "space_group": "P-1", "property": "point defect", "of": {"defect": "Ga on In's site"}, "method": {"name": "HSE06 supercell at one k-point, with the atoms held where r²SCAN left them after a search in PBEsol, and corrected for its size", "program": "VASP 6.6.1, with our DFT code for the band gap and the permittivities, and pydefect 0.10.1 for the correction", "known_error": "This sort of defect wasn't checked systematically, but donors' levels deeper than 0.1 eV were 0.3 eV from measured ones on average, and anion vacancies' 0.5 eV."}, "notes": ["Charges from +2 to −2 were calculated, in a supercell of 120 atoms whose images lie 9.9 Å apart. There, at one mean-value k-point, away from Γ, VASP relaxed 15 defect structures with PBEsol, and then, with r²SCAN, the best at each charge that the defect held. A relaxation stops, often at its first step in the second functional, once it is predicted to gain under 4 meV more in the first or 8 meV in the second, and that gain is counted. One that runs out of steps may have up to 50 meV left. The size correction (after Kumagai and Oba) uses a static permittivity of 9.9 to 12.3 by axis.", "An electron that might trap itself beside it wasn't sought.", "The remaining notes are on the crystal's structure and ground state.", "The gap in r²SCAN is typically 20 to 30% too narrow, by our tests."], "caution": "Some of these results are doubtful; see the notes after them.", "values": {"stable_charges": null, "transition_levels": null}, "structure": {"cell": {"a": 7.648, "b": 7.747, "c": 8.508, "alpha": 72.23, "beta": 75.52, "gamma": 67.08}, "sites": [["In", "2i", 0.0227, 0.2895, 0.2882], ["Ga", "2i", 0.0923, 0.0959, 0.7071], ["Ga", "2i", 0.1645, 0.6662, 0.0469], ["Ga", "2i", 0.2274, 0.4593, 0.4589], ["Ga", "2i", 0.2801, 0.0402, 0.0355], ["Ga", "2i", 0.3498, 0.8414, 0.4509], ["Ga", "2i", 0.4175, 0.4071, 0.7948], ["Ga", "2i", 0.4774, 0.2107, 0.2099], ["O", "2i", 0.0352, 0.3173, 0.536], ["O", "2i", 0.0561, 0.2724, 0.0384], ["O", "2i", 0.1259, 0.8711, 0.1334], ["O", "2i", 0.1369, 0.8988, 0.6093], ["O", "2i", 0.2163, 0.4606, 0.6877], ["O", "2i", 0.2259, 0.4456, 0.2201], ["O", "2i", 0.3023, 0.0197, 0.8104], ["O", "2i", 0.3021, 0.0537, 0.2687], ["O", "2i", 0.3708, 0.6182, 0.8786], ["O", "2i", 0.3724, 0.6361, 0.3702], ["O", "2i", 0.4452, 0.2248, 0.4411], ["O", "2i", 0.4649, 0.1912, 0.973]], "relaxed_in": "r²SCAN", "starting_structure": "an ordered model of a disordered alloy, made by putting other elements into a structure from the Materials Project or the Crystallography Open Database and relaxing it with the learned potential PET-OMat"}, "ground_state": {"method": "r²SCAN", "program": "our DFT code", "energy_above_hull_meV_per_atom": 7, "magnetic_order": "none"}, "notes_on_the_results": {"notes": ["VASP then ran HSE06 on two of the defect's structures and on the perfect cell, with the atoms held. Those are the states that were stable in r²SCAN or might become so, and the hybrid hasn't tested any other charge. The valence-band top is the perfect cell's highest level, moved by r²SCAN's step from its k-point to the true top, and the gap of 3.9 eV is HSE06's by our DFT code.", "Its levels in HSE06 aren't settled, since the study in r²SCAN, with self-interaction taken out, traps a hole on it, and the hybrid binds it less than that study does, and by under 0.6 eV if at all, on a structure from that study.", "Counting from the valence-band top, the study from r²SCAN's energies, in the same gap, has (+1/0) at 0.64 eV. That study's energy at a charge of +1 isn't plain r²SCAN's, whose self-interaction tends to spread a carrier. The trapped hole's energy is taken from its orbital, as calculated in the same structure without that carrier. Not all of that study's levels are settled.", "These further numbers aren't settled. By HSE06's own states, at +1 and 0, (+1/0) lies 0.19 eV above the valence-band top."]}, "run_times": {"this_property": ["Our DFT code, r²SCAN single point (40 atoms, 3×3×3 k-mesh): 18 s on 4 vCPUs (Intel Xeon 6975P-C).", "Our DFT code, HSE06 single point (40 atoms, 3×3×3 k-mesh): 2.3 min on 32 vCPUs (AMD EPYC).", "Our DFT code, r²SCAN single point with band energies (40 atoms, 48 k-points, bands at 4 k-points): 41 s on 4 vCPUs (Intel Xeon 6975P-C).", "Our DFT code, r²SCAN DFPT Γ-point phonons, permittivity and Born charges with their ground state (40 atoms, 48 k-points, further k-points of its own for the field's response): 7.9 min on 16 vCPUs (AMD EPYC).", "pydefect, finite-size charge corrections, 21 runs: 2 to 8 s each on 4 vCPUs, summing to 62 s.", "Its runs, timed or not, include those on the perfect crystal, and the semilocal search for the defect's structures."]}}